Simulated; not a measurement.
{"formula": "Ca6As2NS", "space_group": "P2_1/c", "property": "Bader charges", "method": {"name": "r²SCAN, with Bader's analysis of the density", "program": "our DFT code", "known_error": "In our tests on over 100 crystals, our DFT code's and VASP's mean charges of an element differed by 0.01 e in the median, and by about 0.3 e at most, in perchlorates, where our DFT code's match a calculation with all the electrons."}, "notes": ["A Bader charge is not an oxidation state: in a salt it's usually smaller, and in an alloy it also counts how the atoms share the space.", "Our own script averages the atoms' charges, and gives any maximum of the density on a bond between two like atoms of a non-metal or metalloid to those atoms.", "Electrons between the atoms, as in an electride, count as an atom's unless the density has a maximum there."], "caution": "The crystal's structure or ground state is in some doubt; see the notes after the results.", "values": {"mean_charges_e": {"Ca": 1.38, "As": -2.24, "N": -2.11, "S": -1.68}, "mean_basin_volumes_Å3": {"Ca": 15.3, "As": 47.5, "N": 22.5, "S": 33.8}}, "structure": {"cell": {"a": 6.701, "b": 7.472, "c": 11.773, "beta": 124.4}, "sites": [["Ca", "4e", 0.1179, 0.0413, 0.2324], ["Ca", "4e", 0.2284, 0.7113, 0.059], ["Ca", "4e", 0.3538, 0.1746, 0.0562], ["As", "4e", 0.2848, 0.0884, 0.7488], ["N", "2a", 0, 0, 0], ["S", "2d", 0.5, 0, 0.5]], "relaxed_in": "r²SCAN", "starting_structure": "a calculated one from the Alexandria database"}, "ground_state": {"method": "r²SCAN", "program": "our DFT code", "energy_above_hull_meV_per_atom": 95, "magnetic_order": "ferromagnetic", "kind_of_order_is_decided_in_this_method": false}, "notes_on_the_results": {"notes": ["The remaining notes are on the crystal's structure and ground state.", "DFT often gives a metal weak moments that the real one lacks, so this one's may not be real."]}, "run_times": {"this_property": ["Our DFT code, r²SCAN single point with Bader charges (20 atoms, 200 k-points, spin-polarised): 1.7 min on 16 vCPUs (Intel Xeon)."]}}